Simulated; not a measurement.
{"material": "amorphous ZnSnO₃", "defect": "interstitial B", "method": "These results are calculated by density functional theory, in the hybrid HSE06 unless a key names another functional. The film is modelled by 6 periodic cells, with no surface, which were chosen from 8 for a low energy and a wide gap. First the learned potential PET-MAD-S 1.6 quenched them from the melt at about 60 K/ps, with springs to keep hot anions from pairing. r²SCAN then aged each by keeping whichever of over 100 local disturbances lowered it, and r²SCAN+rVV10 relaxed it to zero stress. Plain r²SCAN then relaxed its atoms once more. Each site is a random hollow of a cell. The film only relaxes about the defect, and isn't melted or annealed with it, so an impurity that was there during growth may be bonded otherwise. The search can move the defect by a bond or more, and to another place at each charge. Our plane-wave PAW DFT code relaxed each charge at fixed volume and spin, first in r²SCAN (500 eV) from distorted starts and from the neighbouring charges' structures, and then in HSE06 (450 eV) from the best of those, at the k-point (¼, ¼, ¼), with Γ too for the band edges. Spin–orbit coupling and zero-point motion are left out. Charged cells have Kumagai and Oba's correction, and vertical levels that of Gake et al., both in our own code, with the film's dielectric constants from perturbation theory in r²SCAN, at Γ in one to three of its cells. A carrier that is trapped away from the defect gets a point charge of its own, even in a neutral cell. Where such a neutral has one pair and no spin, the defect's point charge is shifted by the dipole of the ions' moves. With a distant carrier the correction is rough, and can be off by more than the error stated below.", "known_error": "In our tests, mostly on vacancies, H and main-group guests in oxides and nitrides, a site's thermodynamic level in HSE06 moved by 0.05 eV in VASP at the same structures (root mean square), by 0.2 in a cell four times as large, and by 0.2 with 60% more starts, which moved a mean of six sites by 0.1. Most hardly moved, and a few by 1 eV or more. Those starts moved HSE06's vertical levels by 0.4 eV, and formation energies in both HSE06 and r²SCAN by 0.2, apart from two sites in Si₃N₄. Where we compared them, HSE06's gaps of such cells lay from about 1.5 eV under measured ones (SiO₂ and AlN) to about 1 over (Nb₂O₅), so whether a level near an edge is in a real film's gap isn't settled.", "check_against_measurements": "In HSE06, eleven vertical levels in amorphous oxides were 0.9 eV from measured absorption, photoemission and detrapping energies (root mean square), which misses our bar of 0.6, though an absorption also has the attraction that these leave out. The error in a change was 1.2 eV, against 2.1 for predicting none. HSE06's thermodynamic levels in two silicate glasses failed against redox potentials in melts: under 80% of pairs were in order, and changes were worse than predicting none. A melt compensates each charge and these cells don't, and the errors follow the defect's charge, by about 1 eV for each unit.", "definitions": "A level is the Fermi level at which two relaxed charges are equal in energy, whatever barrier lies between them. A vertical level keeps the atoms of its first charge, and has no attraction between electron and hole. Each method's edges are its own highest filled and lowest empty levels of the same cell with nothing added. They can be tail states, and they and the film's own traps can lie on the miscoordinated atoms that a fast quench leaves. U is the level at which a charge gains an electron less that at which it loses one. It is given only at sites where every carrier is on or beside the defect, and the spin on the B changes in both steps with no bond between anions made or broken, so its mean needn't be the difference of the mean levels. A carrier counts as spread if under about half of it lies in a sphere of 15 atoms' volume. So small a cell can't hold a shallow, hydrogen-like state. A state with no unpaired electron is spin-restricted. Each method has its own state of each charge, which is the lowest that it found before any correction, except that one with a spread carrier has to be 0.7 eV lower to count, and one with a carrier trapped elsewhere 0.5 eV. Charges that weren't tried can be lower, as the film itself can trap further carriers. A bond is any contact within 0.45 Å of the covalent radii's sum that no third atom bridges at over 80°. But two cations, or two anions, that have two N or O neighbours in common count as bonded only if they share a filled orbital near the gap. Formation energies have the Fermi level at the method's own valence edge, and exchange atoms with α-rhombohedral B. They leave out what the glass itself gained, where undoing the defect shows a gain. If the B held all the change, its formal valence would be the charge. An atom's spin or share is that in its Voronoi cell. Where a state lists contacts between the film's cations, two that have an N or O neighbour in common appear only if they share a filled orbital near the gap. A real bond can be missing from that list.", "charges_tried": ["+3", "+2", "+1"], "site": "3 of 6", "place_angstrom": [10.7, 6.09, 1.73], "the_host_cells_atoms_by_number_of_bonds_in_r2scan": {"O": {"2": 1, "3": 41, "4": 21}, "Sn": {"5": 8, "6": 13}, "Zn": {"3": 1, "4": 14, "5": 4, "6": 2}}, "structure_before_relaxing_made_from_the_r2scan_host": {"lattice_angstrom": [[10.747, 0.144, -0.182], [0.147, 10.526, 0.049], [-0.184, 0.046, 11.18]], "positions_angstrom": {"O1": [6.82, 2.32, 3.03], "O2": [4.35, 3.52, 1.99], "O3": [1.56, 0.94, 6.04], "O4": [7.08, 4.97, 2.16], "O5": [7.14, 5.18, 10.19], "O6": [6.42, 7.55, 11.11], "O7": [0.71, 6.9, 3.34], "O8": [3.23, 8.12, 7.2], "O9": [0.74, 7.63, 8.94], "O10": [10.51, 2.65, 7.23], "O11": [6.97, 9.9, 4.93], "O12": [10.38, 9.88, 4.13], "O13": [8.14, 3.71, 7.45], "O14": [9.22, 7.09, 1.08], "O15": [3.57, 2.72, 4.44], "O16": [8.65, 7.45, 4.79], "O17": [3.98, 8.42, 2.37], "O18": [5.56, 3.56, 8.51], "O19": [9.0, 10.28, 1.5], "O20": [3.34, 8.8, 10.35], "O21": [5.9, 2.5, 5.88], "O22": [1.92, 6.29, 5.55], "O23": [2.6, 9.15, 4.46], "O24": [1.3, 2.21, 9.91], "O25": [6.49, 4.95, 4.73], "O26": [5.84, 9.94, 0.78], "O27": [9.66, 2.1, 3.39], "O28": [3.05, 2.8, 7.58], "O29": [10.32, 4.84, 9.75], "O30": [8.89, 2.28, 9.84], "O31": [3.14, 5.52, 3.11], "O32": [10.57, 8.87, 6.55], "O33": [1.15, 9.35, 1.92], "O34": [1.94, 5.27, 8.32], "O35": [4.54, 6.24, 0.67], "O36": [6.33, 1.92, 11.17], "O37": [4.6, 0.31, 3.54], "O38": [4.3, 4.94, 6.59], "O39": [1.01, 3.81, 4.9], "O40": [1.94, 10.29, 8.63], "O41": [1.55, 3.63, 1.38], "O42": [9.92, 10.72, 8.69], "O43": [3.38, 4.0, 10.57], "O44": [7.91, 9.71, 10.26], "O45": [10.13, 5.88, 6.5], "O46": [10.47, 9.08, 10.67], "O47": [4.6, 10.59, 6.8], "O48": [6.67, 6.29, 7.18], "O49": [10.79, 1.36, 0.62], "O50": [6.79, 7.93, 2.67], "O51": [8.1, 8.82, 7.16], "O52": [8.65, 0.95, 5.89], "O53": [4.24, 0.82, 9.42], "O54": [1.63, 6.42, 0.53], "O55": [9.17, 5.02, 3.72], "O56": [5.76, 8.98, 8.79], "O57": [9.34, 3.94, 0.85], "O58": [4.66, 6.38, 8.94], "O59": [1.47, 1.1, 3.34], "O60": [4.83, 7.46, 4.8], "O61": [6.83, 0.99, 8.24], "O62": [3.39, 1.13, 1.27], "O63": [8.62, 7.1, 9.06], "Sn64": [8.69, 1.75, 7.75], "Sn65": [4.8, 8.21, 0.55], "Sn66": [8.45, 3.46, 2.54], "Sn67": [10.47, 0.45, 2.45], "Sn68": [0.3, 7.62, 1.49], "Sn69": [7.52, 6.29, 3.62], "Sn70": [10.86, 5.73, 4.62], "Sn71": [1.47, 1.63, 7.98], "Sn72": [6.08, 0.25, 10.08], "Sn73": [10.66, 3.22, 10.93], "Sn74": [2.84, 7.24, 4.0], "Sn75": [9.73, 8.71, 8.5], "Sn76": [3.09, 5.03, 1.15], "Sn77": [2.69, 2.49, 2.64], "Sn78": [3.8, 9.54, 8.42], "Sn79": [9.28, 0.36, 10.7], "Sn80": [6.56, 6.97, 9.16], "Sn81": [8.96, 9.43, 5.39], "Sn82": [5.5, 9.03, 3.79], "Sn83": [6.33, 4.29, 6.68], "Sn84": [3.76, 4.58, 8.67], "Zn85": [6.49, 9.94, 7.06], "Zn86": [1.63, 7.0, 7.34], "Zn87": [8.45, 6.78, 6.69], "Zn88": [1.22, 9.57, 5.7], "Zn89": [3.29, 12.52, 10.73], "Zn90": [3.48, 0.83, 5.2], "Zn91": [1.49, 9.11, 10.17], "Zn92": [2.88, 10.1, 2.59], "Zn93": [0.2, 2.08, 5.11], "Zn94": [7.9, 8.67, 1.0], "Zn95": [4.91, 1.86, 7.58], "Zn96": [9.08, 5.74, -0.34], "Zn97": [4.62, 6.89, 6.7], "Zn98": [2.78, 4.05, 5.71], "Zn99": [1.08, 5.97, 9.87], "Zn100": [5.31, 3.67, 3.74], "Zn101": [6.99, 3.27, 9.94], "Zn102": [7.03, 1.41, 4.76], "Zn103": [5.46, 1.4, 1.66], "Zn104": [10.04, 4.49, 7.8], "Zn105": [6.26, 5.5, 0.57], "B106": [10.7, 6.09, 1.73]}}, "gap_in_hse06_ev": 2.51, "gap_in_r2scan_ev": 1.28, "levels": [{"charges": "+3/+2", "above_valence_edge_in_hse06_ev": 2.48, "below_conduction_edge_in_hse06_ev": 0.03, "above_valence_edge_in_r2scan_ev": 1.2, "notes_on_hse06": ["Here a carrier lies mainly on the film's atoms beyond the defect's first neighbours at charge +2, in a trap that the film has anyway or that the defect made."]}, {"charges": "+2/+1", "above_valence_edge_in_hse06_ev": null, "below_conduction_edge_in_hse06_ev": null, "notes_on_hse06": ["Here there is no value, as our model of point charges can't reliably place the carriers of charge +1."]}, {"charges": "+3/+1", "above_valence_edge_in_hse06_ev": null, "below_conduction_edge_in_hse06_ev": null, "notes_on_hse06": ["Here there is no value, as our model of point charges can't reliably place the carriers of charge +1."]}], "states_in_hse06": [{"charge": "+3", "unpaired_electrons": 0, "lowest_of_the_charges_tried_at_fermi_levels": "unknown, as one charge has no reliable energy", "formation_energy_in_r2scan_ev": -5.79, "correction_included_in_hse06_ev": 1.17, "bonds_of_the_added_B": "O at 1.44, O at 1.48, O at 1.50, O at 1.51 Å", "other_minima": [{"uncorrected_energy_over_this_in_hse06_ev": 0.32, "unpaired_electrons": 0}], "unpaired_electrons_tried_in_either_method": [0], "starts": {"HSE06": 2, "r²SCAN": 14}, "largest_force_ev_per_angstrom": 0.009, "relaxed_positions_of_atoms_that_moved_over_0.15_angstrom": {"O2": [3.88, 4.21, 2.46], "O5": [6.87, 5.1, 10.25], "O7": [0.16, 7.26, 3.71], "O8": [3.03, 8.25, 7.19], "O9": [0.45, 7.7, 8.83], "O11": [7.04, 9.72, 5.19], "O12": [9.71, 9.53, 3.67], "O14": [9.3, 7.78, 1.97], "O15": [3.64, 2.58, 4.47], "O16": [8.71, 7.56, 4.47], "O17": [4.05, 8.69, 2.44], "O19": [8.85, 10.63, 1.4], "O22": [2.0, 6.34, 5.35], "O23": [2.71, 9.47, 4.52], "O29": [10.27, 4.68, 9.6], "O31": [2.19, 6.6, 2.47], "O32": [10.81, 8.83, 6.18], "O33": [1.16, 9.39, 2.08], "O34": [1.93, 5.37, 8.15], "O35": [4.38, 6.36, 0.73], "O37": [5.09, 0.39, 3.64], "O39": [1.2, 3.8, 4.62], "O46": [10.47, 9.08, 10.82], "O50": [6.68, 7.84, 2.69], "O51": [8.3, 8.67, 7.26], "O54": [1.24, 6.29, 0.25], "O58": [4.57, 6.45, 8.82], "O62": [3.53, 1.43, 1.49], "O63": [8.5, 6.98, 9.4], "Sn68": [0.54, 7.61, 1.55], "Sn74": [2.88, 7.58, 4.03], "Sn75": [9.42, 8.68, 8.96], "Sn76": [2.84, 5.2, 1.03], "Sn77": [2.55, 2.73, 2.79], "Sn81": [9.1, 9.55, 5.59], "Sn82": [5.63, 9.02, 3.88], "Zn86": [1.34, 7.08, 7.15], "Zn88": [1.68, 9.63, 6.2], "Zn91": [1.39, 9.07, 9.99], "Zn92": [2.88, 10.32, 2.53], "Zn94": [7.8, 8.83, 1.09], "Zn96": [8.92, 5.33, -0.57], "Zn97": [4.36, 6.89, 6.74], "Zn98": [2.88, 3.88, 5.78], "Zn99": [0.86, 5.96, 9.58], "Zn101": [6.82, 3.21, 9.92], "Zn102": [6.85, 1.29, 4.72], "Zn103": [5.61, 1.25, 1.75], "Zn104": [9.96, 4.42, 7.66], "Zn105": [6.07, 5.53, 0.66], "B106": [9.64, 8.08, 3.4]}}, {"charge": "+2", "unpaired_electrons": 1, "carriers": "some trapped elsewhere in the film", "lowest_of_the_charges_tried_at_fermi_levels": "unknown, as one charge has no reliable energy", "formation_energy_in_r2scan_ev": -4.59, "correction_included_in_hse06_ev": 0.62, "bonds_of_the_added_B": "O at 1.34, O at 1.38, O at 1.40 Å", "atoms_with_most_spin": [{"atom": "Sn82", "spin": 0.42, "from_the_added_atom_angstrom": 3.7, "bonds": "O at 1.97, O at 2.01, O at 2.02, O at 2.47 Å"}, {"atom": "O11", "spin": 0.11, "from_the_added_atom_angstrom": 3.5, "bonds": "Sn at 1.98, Sn at 2.01, Zn at 2.08 Å"}, {"atom": "O60", "spin": 0.1, "from_the_added_atom_angstrom": 4.3, "bonds": "Zn at 2.00, Sn at 2.03, Sn at 2.14, Sn at 2.47 Å"}], "other_minima": [{"uncorrected_energy_over_this_in_hse06_ev": 0.17, "unpaired_electrons": 1, "carriers": "some spread over the cell"}, {"uncorrected_energy_over_this_in_hse06_ev": 0.38, "unpaired_electrons": 1, "carriers": "some spread over the cell"}], "unpaired_electrons_tried_in_either_method": [1], "starts": {"HSE06": 3, "r²SCAN": 22}, "largest_force_ev_per_angstrom": 0.009, "relaxed_positions_of_atoms_that_moved_over_0.15_angstrom": {"O2": [3.6, 4.46, 2.74], "O3": [1.66, 1.23, 6.13], "O4": [6.81, 4.98, 1.91], "O7": [-1.08, 7.41, 4.29], "O8": [3.52, 7.92, 7.32], "O11": [7.71, 10.0, 4.02], "O12": [10.52, 10.7, 4.56], "O15": [3.54, 2.48, 4.54], "O16": [7.43, 6.87, 4.26], "O17": [3.33, 8.69, 2.06], "O19": [9.13, 10.13, 1.6], "O20": [3.48, 8.73, 10.28], "O21": [6.07, 2.35, 5.91], "O22": [1.76, 6.77, 5.37], "O23": [2.78, 9.46, 4.84], "O25": [6.11, 4.7, 4.63], "O26": [5.66, 10.1, 0.77], "O27": [9.41, 2.36, 3.55], "O28": [3.06, 2.81, 7.77], "O30": [8.99, 2.14, 9.88], "O31": [1.31, 6.38, 2.87], "O32": [10.68, 8.86, 6.44], "O33": [0.84, 8.98, 2.81], "O35": [4.49, 6.32, 1.29], "O37": [4.81, 0.25, 3.49], "O39": [1.18, 3.83, 4.66], "O40": [2.05, 10.19, 8.4], "O41": [1.39, 3.73, 1.31], "O42": [9.84, 10.5, 8.74], "O43": [3.45, 4.1, 10.69], "O44": [7.88, 9.71, 10.47], "O45": [9.92, 5.73, 6.21], "O46": [10.89, 9.24, 10.98], "O47": [4.79, 10.56, 6.84], "O48": [6.49, 6.21, 7.12], "O50": [6.18, 8.0, 2.38], "O51": [8.11, 8.55, 6.7], "O52": [8.31, 0.61, 6.21], "O54": [1.64, 6.53, 0.25], "O55": [9.2, 5.37, 3.48], "O56": [5.95, 8.96, 8.7], "O58": [4.75, 6.17, 9.46], "O59": [1.51, 1.14, 3.16], "O60": [4.43, 7.16, 4.29], "O61": [6.85, 1.02, 8.43], "O62": [3.6, 1.76, 1.53], "Sn65": [4.79, 8.29, 0.72], "Sn66": [8.28, 3.71, 2.51], "Sn69": [5.72, 6.05, 3.18], "Sn70": [11.05, 5.79, 4.47], "Sn74": [2.48, 7.87, 3.77], "Sn75": [9.67, 8.6, 8.18], "Sn76": [2.85, 5.16, 1.03], "Sn77": [2.41, 2.87, 2.91], "Sn78": [3.98, 9.48, 8.42], "Sn79": [9.37, 0.2, 10.79], "Sn81": [9.2, 9.37, 5.18], "Sn82": [5.91, 9.12, 4.04], "Zn85": [6.74, 10.04, 7.1], "Zn86": [1.79, 7.06, 7.3], "Zn87": [8.18, 6.59, 6.29], "Zn88": [1.35, 9.86, 6.04], "Zn90": [3.6, 0.62, 5.21], "Zn91": [1.62, 8.98, 9.99], "Zn92": [3.22, 10.57, 2.48], "Zn97": [4.56, 6.77, 6.25], "Zn98": [2.81, 3.67, 5.93], "Zn99": [0.89, 5.91, 9.69], "Zn100": [5.32, 2.98, 4.14], "Zn102": [7.59, 1.46, 4.57], "Zn103": [5.62, 1.35, 1.72], "Zn104": [9.87, 4.48, 7.7], "Zn105": [5.91, 5.46, 0.15], "B106": [8.68, 6.63, 3.84]}}, {"charge": "+1", "unpaired_electrons": 0, "carriers": "some trapped elsewhere in the film", "lowest_of_the_charges_tried_at_fermi_levels": "unknown, as one charge has no reliable energy", "bonds_of_the_added_B": "O at 1.33, O at 1.38, O at 1.40 Å", "shortest_new_or_shortened_unbridged_contacts_between_the_films_cations": ["Sn82–Zn85 at 2.98 Å"], "trapped_pairs": [{"what": "a pair of electrons", "mainly_on": [{"atom": "Sn82", "share": 0.35, "from_the_added_atom_angstrom": 3.8, "bonds": "O at 2.03, O at 2.07, O at 2.10, Zn at 2.98 Å"}]}], "unpaired_electrons_tried_in_either_method": [0, 2], "starts": {"HSE06": 1, "r²SCAN": 30}, "largest_force_ev_per_angstrom": 0.019, "relaxed_positions_of_atoms_that_moved_over_0.15_angstrom": {"O2": [3.6, 4.43, 2.68], "O3": [1.69, 1.2, 6.12], "O4": [6.8, 4.99, 1.91], "O7": [-1.04, 7.37, 4.27], "O8": [3.5, 7.95, 7.3], "O11": [7.86, 9.95, 3.88], "O12": [10.54, 10.71, 4.54], "O15": [3.55, 2.48, 4.52], "O16": [7.48, 6.82, 4.25], "O17": [3.27, 8.68, 2.03], "O19": [9.13, 10.17, 1.54], "O20": [3.5, 8.73, 10.31], "O21": [5.96, 2.36, 6.0], "O22": [1.71, 6.81, 5.37], "O23": [2.81, 9.48, 4.74], "O25": [6.13, 4.66, 4.64], "O26": [5.74, 10.06, 0.77], "O27": [9.45, 2.35, 3.47], "O28": [3.04, 2.83, 7.77], "O29": [10.23, 4.73, 9.65], "O30": [8.99, 2.14, 9.85], "O31": [1.31, 6.36, 2.85], "O32": [10.71, 8.88, 6.43], "O33": [0.8, 8.96, 2.81], "O35": [4.48, 6.31, 1.27], "O37": [4.89, 0.28, 3.47], "O39": [1.2, 3.82, 4.67], "O40": [2.04, 10.2, 8.46], "O41": [1.37, 3.72, 1.29], "O42": [9.85, 10.51, 8.7], "O43": [3.43, 4.1, 10.68], "O44": [7.9, 9.7, 10.43], "O45": [9.91, 5.71, 6.2], "O46": [10.88, 9.23, 10.97], "O48": [6.49, 6.21, 7.13], "O50": [6.1, 8.0, 2.48], "O51": [8.17, 8.53, 6.7], "O52": [8.26, 0.61, 6.14], "O54": [1.61, 6.52, 0.23], "O55": [9.24, 5.34, 3.45], "O56": [5.94, 8.96, 8.67], "O58": [4.74, 6.19, 9.46], "O59": [1.5, 1.15, 3.17], "O60": [4.28, 6.91, 4.28], "O62": [3.59, 1.7, 1.51], "Sn65": [4.81, 8.29, 0.77], "Sn66": [8.28, 3.72, 2.48], "Sn69": [5.73, 6.05, 3.21], "Sn70": [11.06, 5.78, 4.47], "Sn74": [2.51, 7.82, 3.75], "Sn75": [9.68, 8.6, 8.17], "Sn76": [2.83, 5.17, 1.02], "Sn77": [2.45, 2.84, 2.85], "Sn78": [3.97, 9.49, 8.45], "Sn79": [9.38, 0.21, 10.74], "Sn81": [9.23, 9.34, 5.15], "Sn82": [5.98, 9.15, 4.24], "Zn85": [6.67, 10.01, 7.0], "Zn86": [1.78, 7.08, 7.3], "Zn87": [8.17, 6.58, 6.26], "Zn88": [1.38, 9.84, 5.96], "Zn90": [3.65, 0.62, 5.21], "Zn91": [1.63, 8.96, 10.03], "Zn92": [3.26, 10.53, 2.58], "Zn97": [4.57, 6.82, 6.24], "Zn98": [2.85, 3.68, 5.91], "Zn99": [0.87, 5.91, 9.67], "Zn100": [5.38, 2.91, 4.19], "Zn102": [7.78, 1.36, 4.38], "Zn103": [5.63, 1.29, 1.74], "Zn104": [9.86, 4.45, 7.68], "Zn105": [5.91, 5.48, 0.15], "B106": [8.72, 6.59, 3.81]}}]}